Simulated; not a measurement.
{"formula": "CaGa2O4", "space_group": "P2_1/c", "property": "point defect", "of": {"defect": "Mg on Ga's site", "site": ["Ga", "4e", 0.2356, 0.059, 0.3698]}, "method": {"name": "r²SCAN supercell at one k-point, searched from several starting structures in PBEsol, relaxed in VASP, given its energies by single points in our DFT code, corrected for its size, and set against HSE06's band edges", "program": "VASP 6.6.1 for the supercells' structures, with our DFT code for their energies, our DFT code for the band edges and the permittivity, and pydefect 0.10.1 for the correction", "known_error": "Twenty-four acceptors' levels were 0.26 eV from measured ones on average, and mostly too deep; formation energies were 0.5 eV off for Schottky and Frenkel pairs, nearly all in halides, and a like calculation of neutral oxygen vacancies was 0.8 eV off. All those tests but the oxygen vacancies' had VASP's energies for the supercells, and not our DFT code's. The cells weren't relaxed again in our DFT code, which would usually change the energies only slightly. A capture's relaxation and emission peak are more sensitive to that."}, "notes": ["The remaining notes are on the crystal's structure and ground state.", "The gap in r²SCAN is typically 20 to 30% too narrow, by our tests."], "caution": "Some of these results are doubtful; see the notes after them.", "values": {"host_band_gap_eV": 4.88, "stable_charges": [2, 1, 0, -1], "transition_levels": [{"charges": "+2/+1", "above_valence_band_eV": 0.84, "below_conduction_band_eV": 4.04}, {"charges": "+1/0", "above_valence_band_eV": 0.97, "below_conduction_band_eV": 3.91}, {"charges": "0/-1", "above_valence_band_eV": 1.12, "below_conduction_band_eV": 3.76}], "formation_energy_with_fermi_level_at_valence_band_top_eV": {"+2": null, "+1": null, "0": 2.96, "-1": 4.08}, "formation_energy_with_fermi_level_in_mid_gap_eV": 1.64, "growth_for_these_energies": {"favours_the_defect": "most", "chemical_potentials_from_elements_at_0_K_eV": {"Mg": -5.18, "Ga": -3.59}, "in_equilibrium_with": ["O₂ gas at 1000 K and 1 bar", "solid CaGa₄O₇ from the Materials Project", "solid Ca₃Ga₄O₉ from the Materials Project", "solid MgGa₂O₄ from OQMD"]}, "unpaired_electrons": {"+2": null, "+1": null, "0": 1, "-1": 0}, "capture_of_a_carrier": {"charge_before": 0, "captures": "electron", "zero_phonon_line_eV": 3.76, "relaxation_energy_eV": 1.0, "mean_phonon_energy_meV": 51, "huang_rhys_factor": 19.5, "classical_barrier_to_nonradiative_capture_eV": 1.91, "emission_peak_if_radiative_eV": 2.76, "emission_width_at_300_K_eV": 0.61}}, "structure": {"cell": {"a": 7.967, "b": 8.807, "c": 10.588, "beta": 94.86}, "sites": [["Ca", "4e", -0.0009, 0.2127, 0.1297], ["Ca", "4e", 0.4615, 0.236, 0.1468], ["Ga", "4e", 0.1749, 0.554, 0.1392], ["Ga", "4e", 0.2356, 0.059, 0.3698], ["Ga", "4e", 0.2898, 0.6096, 0.6177], ["Ga", "4e", 0.3011, 0.0951, 0.8907], ["O", "4e", 0.029, 0.5285, 0.825], ["O", "4e", 0.1362, 0.7426, 0.0702], ["O", "4e", 0.2085, 0.0703, 0.044], ["O", "4e", 0.2317, 0.2454, 0.2856], ["O", "4e", 0.2753, 0.0848, 0.5411], ["O", "4e", 0.2752, 0.587, 0.303], ["O", "4e", 0.3723, 0.5633, 0.7819], ["O", "4e", 0.4871, 0.6639, 0.5525]], "relaxed_in": "r²SCAN", "starting_structure": "a measured one from the Crystallography Open Database"}, "ground_state": {"method": "r²SCAN", "program": "our DFT code", "energy_above_hull_meV_per_atom": 1, "magnetic_order": "none"}, "notes_on_the_results": {"notes": ["Charges from +3 to −1 were calculated, in a supercell of 112 atoms whose images lie 11.9 Å apart. There, at one mean-value k-point, away from Γ, VASP relaxed 20 defect structures with PBEsol, and then, with r²SCAN, the best at each charge that the defect held. A relaxation stops, often at its first step in the second functional, once it is predicted to gain under 4 meV more in the first or 8 meV in the second, and that gain is counted. One that runs out of steps may have up to 50 meV left. The size correction (after Kumagai and Oba) uses a static permittivity of 9.2 to 11.5 by axis. Of three sites it is on the one that is lowest at a charge of −1, by 0.01 and 0.08 eV in PBEsol. Its other charges were started only there, and on another site its levels may differ. Of the four sites that Ga has, only three were calculated.", "Aligned by the mean electrostatic potential, HSE06's valence-band top lies 0.77 eV below r²SCAN's, and its conduction-band bottom 0.35 eV above r²SCAN's, whose gap is 3.76 eV with the supercell's settings. Unless it is said below, a deep level stays put while those edges move, so its depth changes by that edge's shift.", "The formation energies and levels are from single points in our DFT code with r²SCAN, at the same k-point, on the structures that VASP relaxed: the perfect cell's and the defect's at charges of +3, +2, +1, 0 and −1. The elements' energies are our DFT code's too, as the chemical potentials are. The structures, the spins, the orbitals that decide which states count and the relaxation that follows a capture are VASP's. So are r²SCAN's own gap and band edges above, and the energy by which the perfect crystal traps a carrier, which therefore compares only roughly with the energies here.", "At a charge of −1, it has 4 O at 1.93 to 1.96 Å, where Ga had 4 O at 1.83 to 1.87 Å. At a charge of 0, with one unpaired electron and 51% of the atoms' spin on one O, it has 4 O at 1.91 to 1.95 Å, where Ga had 4 O at 1.83 to 1.87 Å. At a charge of +1, it has 5 O at 1.88 to 2.27 Å, where Ga had 4 O at 1.83 to 1.87 Å, and lies 0.9 Å off the site, and 2 O atoms have moved 0.8 to 0.9 Å off their sites, and two O have formed a bond of 1.48 Å. At a charge of +2, with one unpaired electron and 81% of the atoms' spin on two O, it has 5 O at 2.00 to 2.22 Å, where Ga had 4 O at 1.83 to 1.87 Å (of which 1 O is now 2.65 Å away), and lies 1.4 Å off the site, and 2 O atoms have moved 0.8 to 1.0 Å off their sites, and two O have formed a bond of 1.42 Å.", "These energies put the crystal 1 meV per atom above its competing phases of other formulas, which is within the functional's error, so it is taken as level with them, which narrows the chemical potentials' range or fixes them.", "At a charge of 0 the defect can capture an electron from the conduction-band bottom, which frees 3.76 eV. The atoms then move, by 4.2 amu^½ Å in mass-weighted distance, and give 1.00 eV to phonons, so the emission peaks at 2.76 eV. Of that relaxation, 0.36 eV is the correction for the cell's size, mostly for the ions' polarisation beyond it. The motion and its forces are only those within the cell. By the forces that set off that motion, the phonons' mean energy is 51 meV, and so the Huang–Rhys factor is 20. That makes the band 0.53 eV wide at half its height in the cold, and 0.61 eV at 300 K. The two states' parabolas cross 1.9 eV up, which is the classical barrier to capture without light. Any error in HSE06's gap passes into these energies. Stiff modes rule the phonons' mean energy, so the Huang–Rhys factor is a lower bound. In our tests in GaN, this method's emission peaks were 0.15 to 0.9 eV too low.", "O₂ is taken as no richer than at 1000 K and 1 bar, and all else is at 0 K. With the Fermi level less than 0.80 eV below the conduction-band bottom its energy is below zero, so it would form until it had pushed the Fermi level back.", "By this method, the last hole at a charge of +2 and +1 is bound hardly more deeply, if at all, than one that traps itself in the perfect crystal, which gains 1.22 eV with its self-interaction avoided. So it may belong or pass to the host, and those charges may not be stable. The charges +1 and 0 are stable by 0.08 eV at most, which is within this method's error, so they may not all be stable. This Mg has no valence electron left to give once the defect's charge is −1, so at +1 the further holes are on the host's atoms. Only the nearest neighbours are listed, so longer bonds may be left out. HSE06 often makes so wide a gap too narrow, by a few tenths of an eV or, in the widest, by over 2 eV, so levels may lie further from one edge or both than is given, and one just inside the true gap may be missed. The edges' error also passes into the formation energies of charged states, and of those with a shallow or localised carrier.", "Another form of this crystal is 3 meV per atom lower, so this one may be unstable to a distortion that this supercell can't hold.", "With two or more holes, this defect may have a lower structure than the search found, since two O atoms can then bond, and not every pair was tried. So the values that this is likeliest to change aren't given, and the others are for the structures that were found."]}, "run_times": {"this_property": ["Our DFT code, r²SCAN single point (56 atoms, 18 k-points): 14 s on 16 vCPUs (AMD EPYC).", "Our DFT code, r²SCAN single point, 6 runs (112 atoms, 1 k-point): from 40 s to 9.9 min (spin-polarised) on 4 vCPUs (Intel Xeon), summing to 20 min.", "Our DFT code, HSE06 single point (56 atoms, 8 k-points): 2.6 min on 32 vCPUs (AMD EPYC).", "Our DFT code, r²SCAN single point with band energies (56 atoms, 36 k-points, bands at 4 k-points): 22 s on 16 vCPUs (AMD EPYC).", "Our DFT code, r²SCAN DFPT Γ-point phonons, permittivity and Born charges with their ground state (56 atoms, 18 k-points, further k-points of its own for the field's response): 12 min on 16 vCPUs (AMD EPYC).", "pydefect, finite-size charge corrections, 23 runs: 2 to 3 s each on 4 vCPUs (AMD EPYC), summing to 58 s.", "Its runs, timed or not, include those on the perfect crystal, and any on an element, but not those behind its hull of competing phases."]}}